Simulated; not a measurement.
{"formula": "CsKCd2Sb2", "space_group": "P-3m1", "property": "effective masses", "method": {"name": "r²SCAN+rVV10 without spin–orbit coupling or phonons, as the bare bands' conductivity masses, averaged over each edge's carriers at 300 K", "program": "The DFT code and BoltzTraP2 26.3.1", "known_error": "In our tests against HSE06 with spin–orbit coupling, r²SCAN's mean masses were 8% off for the electrons of 12 semiconductors and 13% off for the holes of nine, which were mostly too light."}, "notes": ["A carrier's mass is the harmonic mean over directions.", "The distance to the next band is the least at one k-point, among the states within 0.1 eV of the edge.", "Spin–orbit coupling on its heavy atoms can change the masses markedly.", "Spin–orbit coupling splits a degenerate valence top, and can make the holes' density-of-states mass lighter.", "The remaining notes are on the crystal's structure and ground state.", "Without spin–orbit coupling, a narrow gap in r²SCAN+rVV10 of a compound of Sb, Te, Hg or Tl can be too wide as well as too narrow.", "With spin–orbit coupling a gap in r²SCAN+rVV10 is usually too narrow, so it needn't be nearer the real one than the gap without."], "structure": {"cell": {"a": 4.832, "c": 10.822}, "sites": [["Cs", "1a", 0, 0, 0], ["K", "1b", 0, 0, 0.5], ["Cd", "2d", "1/3", "2/3", 0.2767], ["Sb", "2d", "1/3", "2/3", 0.7319]], "relaxed_in": "r²SCAN+rVV10", "starting_structure": "a calculated one from the Alexandria database"}, "values": {"electron_mass_mₑ": 0.059, "electron_masses_by_direction_mₑ": {"in the ab plane": 0.04, "along c": 1.2}, "electron_density_of_states_mass_mₑ": 0.11, "effective_density_of_conduction_states_at_300_K_per_cm3": 8.6e+17, "conduction_bottom_at": "Γ", "distance_to_the_next_conduction_band_eV": 0.11, "hole_mass_mₑ": 0.33, "hole_masses_by_direction_mₑ": {"in the ab plane": 0.23, "along c": 3.9}, "hole_density_of_states_mass_mₑ": 0.82, "effective_density_of_valence_states_at_300_K_per_cm3": 1.9e+19, "valence_top_at": "Γ", "distance_to_the_next_valence_band_eV": 0.0}, "ground_state": {"method": "r²SCAN+rVV10", "program": "dft", "energy_above_hull_meV_per_atom": 21, "magnetic_order": "none"}, "notes_on_the_results": {"notes": ["Two bands meet at the valence top, to within 5 meV."]}, "run_times": {"this_property": ["r²SCAN+rVV10 single point with band energies, 3 runs (6 atoms, 144 k-points): from 11 s (bands at 31 k-points) to 30 s (bands at 97 k-points) on 4 vCPUs (Intel Xeon), summing to 68 s.", "r²SCAN+rVV10 single point with band energies, 3 runs (6 atoms, 144 k-points): from 7 s (bands at 320 k-points) to 12 s (bands at 103 k-points) on 16 vCPUs, summing to 27 s.", "BoltzTraP2, band interpolation and Boltzmann transport (6 atoms, 6 bands, 280 irreducible k-points): 8 s on 4 vCPUs (AMD EPYC).", "Together these used 12 vCPU-minutes."]}}